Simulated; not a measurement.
{"material": "SrSn₀.₅Ti₀.₅O₃/BiAl₀.₂₅Lu₀.₇₅O₃ on SrSn₀.₅Ti₀.₅O₃(001)", "family": "junctions of perovskite oxides", "design": {"substrate": "SrSn0.5Ti0.5O3", "face": "001", "first": "SrSn0.5Ti0.5O3", "second": "BiAl0.25Lu0.75O3"}, "junction": "SrSn₀.₅Ti₀.₅O₃/BiAl₀.₂₅Lu₀.₇₅O₃ on SrSn₀.₅Ti₀.₅O₃(001)", "structure": "perovskite", "substrate": "SrSn₀.₅Ti₀.₅O₃", "face": "(001)", "method": {"program": "dft", "version": "0.2.0 for most permittivities and relaxations of superlattices", "settings": "PAW at 520 eV. Each layer is relaxed in r²SCAN as a strained bulk crystal. Its band edges are those of a dielectric-dependent hybrid, which is PBE0 with its share of exact exchange set once to the inverse of the layer's electronic permittivity in r²SCAN. r²SCAN adds the shifts from a finer k-mesh and from spin–orbit coupling. The potentials at the atoms of an r²SCAN superlattice line up the two layers, whose middles are held while the interfaces relax, and the barriers are the mean of its two interfaces'."}, "check_against_measurements": {"summary": "The barrier for holes was compared with five measured junctions (Schafranek et al., 2011; Treske et al., 2015; Baniecki et al., 2017; Kim et al., 2019; Hoffmann et al., 2026), which are too few for a verdict. Two of the five are photoemission values that their authors think 0.3 and 0.4 eV too small, and two more junctions were left out since laboratories disagree. Its mean error was 0.58 eV in a value, more than the measured values' mean size of 0.34 eV, and 0.43 eV in a change between two junctions, which beats predicting no change (0.73 eV) only through one of the five. Two barriers calculated as 1.1 eV were measured as 0.16 and 0.30 eV, and one calculated as −0.54 eV as 0.15 eV. HSE06, which hadn't been chosen beforehand, did better on the same five, with 0.37 eV in a value and 0.16 eV in a change. The barrier for electrons did worse than predicting no change, with a mean error of 1.2 eV on six junctions, whose values were derived from valence offsets and gaps, or from tunnelling fits that their authors call underestimates (Kim et al., 2017 and 2019; Cho et al., 2021). Alloys and the gaps are unchecked.", "properties": {"barrier for holes": {"bar": "missed, with too few cases, an error in a change of 0.43 eV, against a bar of 0.35 and 0.73 for predicting no change, and an error in a value of 0.58 eV, against a bar of 0.17", "least_change_taken_as_resolved": "0.75 eV"}}, "failed": {"barrier for electrons": "an error in a change of 0.83 eV, against a bar of 0.13 and 0.27 for predicting no change"}}, "warnings": "An alloy is one small ordered cell, the interfaces are undoped, and the atoms don't vibrate. Whether a layer could be grown, or would relax its strain, separate or take another structure, is untested. Each bulk layer keeps a centre of inversion, so a ferroelectric is calculated unpolarised. The superlattice's free planes can polarise. In five junctions with a titanate, barring their moves in the plane changed the r²SCAN line-up by up to 0.05 eV. Relaxed in the DFT code's r²SCAN, eleven alloys' lattice constants lay from 0.1% below to 0.8% above the interpolated ones, so an alloy's strains can be out by that much. Two B cations in equal amounts are in rock-salt order, whose gap may be far from a random alloy's. The layers share an AO plane at one interface and a BO₂ plane at the other, and the barriers are the mean of the two. Those planes leave no charge even where the cations' valences differ, so any electron gas is left out.", "definitions": "The barrier for electrons is the second layer's conduction edge less the first's, and that for holes is the first's valence edge less the second's. Of the four methods, the last is the result, and the only one that the check against measurements speaks of. The substrate only sets the lattice in the plane. Strain is positive under tension, against a lattice that in an alloy is interpolated linearly between calculated ones.", "barriers_from_the_first_layer_into_the_second_eV": {"r²SCAN": {"electrons": 0.139, "holes": -0.577}, "HSE06": {"electrons": -0.096, "holes": -0.797}, "dielectric-dependent hybrid": {"electrons": -0.193, "holes": -0.998}, "that hybrid with spin–orbit coupling": {"electrons": -0.75, "holes": -1.001}}, "calculated_alignment": "straddling (type I)", "layers": [{"material": "SrSn₀.₅Ti₀.₅O₃", "is_an_ordered_model_of_an_alloy": true, "strains_along_the_cell_vectors_in_the_plane_percent": [0.0, 0.0], "principal_strains_in_the_plane_percent": [0.0, 0.0], "strain_along_the_growth_percent": -0.07, "mean_bonds_A": {"Sn–O": 2.05, "Ti–O": 1.96}, "mean_B_O_B_angles_degrees": {"in the plane": 165.6, "across the plane": 163.9}, "electronic_permittivity_r2scan": 4.54, "share_of_exact_exchange": 0.22, "orbitals_of_the_edges_r2scan": {"valence": {"O 2p": 0.996}, "conduction": {"O 2s": 0.089, "O 2p": 0.083, "Sn 5s": 0.169, "Ti 3d": 0.655}}, "gap_eV": {"r²SCAN": 3.652, "HSE06": 4.788, "dielectric-dependent hybrid": 5.251, "that hybrid with spin–orbit coupling": 5.251}, "structure_before_relaxing_A": {"symbols": ["O", "O", "O", "O", "O", "O", "O", "O", "O", "O", "O", "O", "Sn", "Ti", "Ti", "Sn", "Sr", "Sr", "Sr", "Sr"], "cell": [[5.623, 0.0, 0.0], [0.0, 5.623, 0.0], [0.0, 0.0, 7.953]], "positions": [[1.265175, 1.546325, -0.198803], [4.076675, 1.265175, 0.198803], [1.546325, 4.357825, -0.198803], [4.357825, 4.076675, 0.198803], [0.281181, 0.0, 1.98825], [2.530319, 2.8115, 1.98825], [1.265175, 1.546325, 4.175303], [4.076675, 1.265175, 3.777697], [1.546325, 4.357825, 4.175303], [4.357825, 4.076675, 3.777697], [-0.281181, 0.0, 5.96475], [3.092681, 2.8115, 5.96475], [0.0, 0.0, 0.0], [2.8115, 2.8115, 0.0], [0.0, 0.0, 3.9765], [2.8115, 2.8115, 3.9765], [2.8115, 0.0, 1.98825], [0.0, 2.8115, 1.98825], [2.8115, 0.0, 5.96475], [0.0, 2.8115, 5.96475]]}, "structure_after_relaxing_A": {"symbols": ["O", "O", "O", "O", "O", "O", "O", "O", "O", "O", "O", "O", "Sn", "Ti", "Ti", "Sn", "Sr", "Sr", "Sr", "Sr"], "cell": [[5.623, 0.0, 0.0], [0.0, 5.623, 0.0], [-0.008905, 0.0, 7.947456]], "positions": [[1.328224, 1.538531, 7.742741], [4.08254, 1.334478, 0.206767], [1.531555, 4.288522, 7.740688], [4.285872, 4.084469, 0.204715], [0.276612, 0.025645, 2.032455], [2.530435, 2.837145, 1.941273], [1.266588, 1.477022, 4.180495], [4.144176, 1.272969, 3.769013], [1.469919, 4.350031, 4.178443], [4.347508, 4.145978, 3.766961], [5.337483, -0.025645, 5.915001], [3.08366, 2.785855, 6.006182], [-0.0, 0.0, -0.0], [2.8115, 2.8115, 0.0], [-0.004452, 0.0, 3.973728], [2.807048, 2.8115, 3.973728], [2.825428, -0.067277, 1.986226], [-0.01838, 2.744223, 1.987502], [2.788667, 0.067277, 5.96123], [0.009476, 2.878777, 5.959953]]}}, {"material": "BiAl₀.₂₅Lu₀.₇₅O₃", "is_an_ordered_model_of_an_alloy": true, "strains_along_the_cell_vectors_in_the_plane_percent": [-2.21, -2.21], "principal_strains_in_the_plane_percent": [-2.21, -2.21], "strain_along_the_growth_percent": 2.88, "mean_bonds_A": {"Al–O": 1.974, "Lu–O": 2.2}, "mean_B_O_B_angles_degrees": {"in the plane": 140.6, "across the plane": 143.8}, "electronic_permittivity_r2scan": 5.7, "share_of_exact_exchange": 0.175, "orbitals_of_the_edges_r2scan": {"valence": {"O 2p": 0.773, "Lu 4f": 0.041, "Bi 6s": 0.164, "Bi 6p": 0.014}, "conduction": {"O 2s": 0.141, "O 2p": 0.182, "Lu 6s": 0.017, "Lu 5d": 0.104, "Bi 6p": 0.55}}, "gap_eV": {"r²SCAN": 3.215, "HSE06": 3.895, "dielectric-dependent hybrid": 4.06, "that hybrid with spin–orbit coupling": 3.5}, "structure_before_relaxing_A": {"symbols": ["O", "O", "O", "O", "O", "O", "O", "O", "O", "O", "O", "O", "Al", "Lu", "Lu", "Lu", "Bi", "Bi", "Bi", "Bi"], "cell": [[5.623, 0.0, 0.0], [0.0, 5.623, 0.0], [0.0, 0.0, 8.241708]], "positions": [[1.265175, 1.546325, -0.206036], [4.076675, 1.265175, 0.206036], [1.546325, 4.357825, -0.206036], [4.357825, 4.076675, 0.206036], [0.281159, 0.0, 2.060427], [2.530341, 2.8115, 2.060427], [1.265175, 1.546325, 4.32689], [4.076675, 1.265175, 3.914818], [1.546325, 4.357825, 4.32689], [4.357825, 4.076675, 3.914818], [-0.281159, 0.0, 6.181281], [3.092659, 2.8115, 6.181281], [0.0, 0.0, 0.0], [2.8115, 2.8115, 0.0], [0.0, 0.0, 4.120854], [2.8115, 2.8115, 4.120854], [2.8115, 0.0, 2.060427], [0.0, 2.8115, 2.060427], [2.8115, 0.0, 6.181281], [0.0, 2.8115, 6.181281]]}, "structure_after_relaxing_A": {"symbols": ["O", "O", "O", "O", "O", "O", "O", "O", "O", "O", "O", "O", "Al", "Lu", "Lu", "Lu", "Bi", "Bi", "Bi", "Bi"], "cell": [[5.623, 0.0, 0.0], [0.0, 5.623, 0.0], [0.012291, -0.025604, 8.366179]], "positions": [[0.972222, 1.584046, 7.973525], [4.025539, 1.025884, 0.442674], [1.609752, 4.571512, 7.923506], [4.663069, 4.01335, 0.392654], [0.644129, 0.172993, 1.945706], [2.136197, 2.965599, 2.07511], [0.999576, 1.784027, 4.771538], [3.796339, 0.982682, 3.604037], [1.838952, 4.614714, 4.762143], [4.635715, 3.813369, 3.594642], [4.991162, -0.198597, 6.420473], [3.499094, 2.631797, 6.29107], [-0.0, -0.0, 0.0], [2.8115, 2.8115, 0.0], [0.006145, -0.012802, 4.18309], [2.817645, 2.798698, 4.18309], [2.888841, -0.193543, 1.996855], [-0.047888, 2.587427, 1.964598], [2.74645, 0.16794, 6.369324], [0.060179, 3.009969, 6.401581]]}}], "superlattice": {"thicknesses_A": {"BiAl₀.₂₅Lu₀.₇₅O₃": 23.0, "SrSn₀.₅Ti₀.₅O₃": 25.8}, "atoms_held": [1, 3, 6, 8, 11, 14, 17, 20, 23, 26, 29, 31, 34, 36, 39, 42, 45, 48, 51, 53, 56, 59, 63, 66, 70, 73, 76, 79, 82, 85, 89, 92, 95, 98, 102, 105, 108, 111, 115, 118], "structure_before_relaxing_A": {"symbols": ["O", "O", "O", "O", "O", "O", "O", "O", "O", "O", "O", "O", "O", "O", "O", "O", "O", "O", "O", "O", "O", "O", "O", "O", "O", "O", "O", "O", "O", "O", "O", "O", "O", "Al", "Al", "Al", "Lu", "Lu", "Lu", "Lu", "Lu", "Lu", "Lu", "Lu", "Bi", "Bi", "Bi", "Bi", "Bi", "Bi", "Bi", "Bi", "Bi", "Bi", "Bi", "O", "O", "O", "O", "O", "O", "O", "O", "O", "O", "O", "O", "O", "O", "O", "O", "O", "O", "O", "O", "O", "O", "O", "O", "O", "O", "O", "O", "O", "O", "O", "O", "O", "O", "O", "O", "O", "O", "O", "Sn", "Sn", "Sn", "Ti", "Ti", "Ti", "Ti", "Ti", "Ti", "Ti", "Sn", "Sn", "Sn", "Sr", "Sr", "Sr", "Sr", "Sr", "Sr", "Sr", "Sr", "Sr", "Sr", "Sr", "Sr", "Sr"], "cell": [[5.623, 0.0, 0.0], [0.0, 5.623, 0.0], [0.004859, -0.070411, 48.836224]], "positions": [[0.96479, 1.539239, 48.44357], [0.972222, 1.584046, 7.973525], [0.984513, 1.558442, 16.339704], [4.03783, 1.00028, 8.808853], [4.050121, 0.974676, 17.175032], [1.60232, 4.526705, 48.393551], [1.609752, 4.571512, 7.923506], [1.622043, 4.545908, 16.289685], [4.67536, 3.987746, 8.758833], [4.687651, 3.962142, 17.125012], [0.644129, 0.172993, 1.945706], [0.65642, 0.147389, 10.311885], [0.668711, 0.121785, 18.678064], [2.136197, 2.965599, 2.07511], [2.148488, 2.939995, 10.441289], [2.160779, 2.914391, 18.807468], [0.999576, 1.784027, 4.771538], [1.011867, 1.758423, 13.137717], [1.024158, 1.732819, 21.503896], [3.796339, 0.982682, 3.604037], [3.80863, 0.957078, 11.970216], [3.820921, 0.931474, 20.336395], [1.838952, 4.614714, 4.762143], [1.851243, 4.58911, 13.128322], [1.863534, 4.563506, 21.494501], [4.635715, 3.813369, 3.594642], [4.648006, 3.787765, 11.960821], [4.660297, 3.762161, 20.327], [4.991162, 5.424403, 6.420473], [5.003453, 5.398799, 14.786652], [3.499094, 2.631797, 6.29107], [3.511385, 2.606193, 14.657249], [3.523676, 2.580589, 23.023428], [0.0, -0.0, -0.0], [0.012291, 5.597396, 8.366179], [0.024582, 5.571792, 16.732358], [2.823791, 2.785896, 8.366179], [2.836082, 2.760292, 16.732358], [0.006145, 5.610198, 4.18309], [0.018436, 5.584594, 12.549269], [0.030727, 5.55899, 20.915448], [2.817645, 2.798698, 4.18309], [2.829936, 2.773094, 12.549269], [2.842227, 2.74749, 20.915448], [2.888841, 5.429457, 1.996855], [2.901132, 5.403853, 10.363034], [2.913423, 5.378249, 18.729213], [5.575112, 2.587427, 1.964598], [5.587403, 2.561823, 10.330777], [5.599694, 2.536219, 18.696956], [2.74645, 0.16794, 6.369324], [2.758741, 0.142336, 14.735503], [0.060179, 3.009969, 6.401581], [0.07247, 2.984365, 14.76776], [0.084761, 2.958761, 23.133939], [1.368703, 1.46812, 24.789141], [1.359798, 1.46812, 32.736597], [1.350893, 1.46812, 40.684053], [4.114114, 1.264067, 25.200623], [4.105209, 1.264067, 33.148079], [4.096304, 1.264067, 41.095535], [4.08254, 1.334478, 0.206767], [1.572034, 4.218111, 24.787088], [1.563129, 4.218111, 32.734544], [1.554224, 4.218111, 40.682], [4.317446, 4.014058, 25.198571], [4.308541, 4.014058, 33.146027], [4.299636, 4.014058, 41.093483], [4.285872, 4.084469, 0.204715], [0.308186, 5.578234, 27.026311], [0.299281, -0.044766, 34.973767], [0.290376, -0.044766, 42.921223], [2.562009, 2.766734, 26.935129], [2.553104, 2.766734, 34.882585], [2.544199, 2.766734, 42.830041], [1.298162, 1.406611, 29.174351], [1.289257, 1.406611, 37.121807], [1.280352, 1.406611, 45.069263], [4.17575, 1.202558, 28.762869], [4.166845, 1.202558, 36.710325], [4.15794, 1.202558, 44.657781], [1.501493, 4.27962, 29.172299], [1.492588, 4.27962, 37.119755], [1.483683, 4.27962, 45.067211], [4.379082, 4.075567, 28.760817], [4.370177, 4.075567, 36.708273], [4.361272, 4.075567, 44.655729], [5.377962, 5.526944, 22.961401], [5.369057, 5.526944, 30.908857], [5.360152, 5.526944, 38.856313], [5.351247, 5.526944, 46.803769], [3.115234, 2.715444, 31.000038], [3.106329, 2.715444, 38.947494], [3.097424, 2.715444, 46.89495], [0.031574, 5.552589, 24.993856], [0.022669, 5.552589, 32.941312], [0.013764, 5.552589, 40.888768], [2.843074, 2.741089, 24.993856], [2.834169, 2.741089, 32.941312], [2.825264, 2.741089, 40.888768], [2.8115, 2.8115, 0.0], [0.027122, 5.552589, 28.967584], [0.018217, 5.552589, 36.91504], [0.009312, 5.552589, 44.862496], [2.838622, 2.741089, 28.967584], [2.829717, 2.741089, 36.91504], [2.820812, 2.741089, 44.862496], [2.857002, 5.485312, 26.980082], [2.848097, 5.485312, 34.927538], [2.839192, 5.485312, 42.874994], [0.013194, 2.673812, 26.981358], [0.004289, 2.673812, 34.928814], [5.618384, 2.673812, 42.87627], [2.829146, -0.003134, 23.00763], [2.820241, -0.003134, 30.955086], [2.811336, -0.003134, 38.902542], [2.802431, -0.003134, 46.849998], [0.04105, 2.808366, 30.953809], [0.032145, 2.808366, 38.901265], [0.02324, 2.808366, 46.848721]]}, "structure_after_relaxing_A": {"symbols": ["O", "O", "O", "O", "O", "O", "O", "O", "O", "O", "O", "O", "O", "O", "O", "O", "O", "O", "O", "O", "O", "O", "O", "O", "O", "O", "O", "O", "O", "O", "O", "O", "O", "Al", "Al", "Al", "Lu", "Lu", "Lu", "Lu", "Lu", "Lu", "Lu", "Lu", "Bi", "Bi", "Bi", "Bi", "Bi", "Bi", "Bi", "Bi", "Bi", "Bi", "Bi", "O", "O", "O", "O", "O", "O", "O", "O", "O", "O", "O", "O", "O", "O", "O", "O", "O", "O", "O", "O", "O", "O", "O", "O", "O", "O", "O", "O", "O", "O", "O", "O", "O", "O", "O", "O", "O", "O", "O", "Sn", "Sn", "Sn", "Ti", "Ti", "Ti", "Ti", "Ti", "Ti", "Ti", "Sn", "Sn", "Sn", "Sr", "Sr", "Sr", "Sr", "Sr", "Sr", "Sr", "Sr", "Sr", "Sr", "Sr", "Sr", "Sr"], "cell": [[5.623, 0.0, 0.0], [0.0, 5.623, 0.0], [0.004859, -0.070411, 48.836224]], "positions": [[1.291804, 1.44521, 48.572571], [0.972222, 1.584046, 7.973525], [0.967749, 1.58398, 16.376002], [4.03783, 1.00028, 8.808853], [4.120954, 1.025746, 17.162803], [1.550806, 4.272775, 48.563908], [1.609752, 4.571512, 7.923506], [1.611355, 4.551239, 16.255372], [4.67536, 3.987746, 8.758833], [4.703655, 3.946835, 17.063738], [0.579432, 0.114471, 1.884707], [0.65642, 0.147389, 10.311885], [0.61909, 0.148755, 18.614724], [2.333575, 2.925613, 1.888877], [2.148488, 2.939995, 10.441289], [2.189951, 2.765205, 18.772244], [0.946384, 1.852269, 4.692464], [1.011867, 1.758423, 13.137717], [1.101468, 1.653974, 21.556366], [3.93652, 1.133901, 3.399116], [3.80863, 0.957078, 11.970216], [3.949855, 0.995101, 20.205913], [1.892327, 4.681803, 4.674592], [1.851243, 4.58911, 13.128322], [2.054681, 4.698206, 20.895353], [4.519843, 3.92729, 3.457386], [4.648006, 3.787765, 11.960821], [4.824051, 3.591587, 20.893605], [4.983905, 5.41341, 6.386732], [5.003453, 5.398799, 14.786652], [3.478743, 2.630245, 6.239744], [3.511385, 2.606193, 14.657249], [3.285426, 2.644081, 23.088607], [0.095332, -0.03291, 0.008518], [0.012291, 5.597396, 8.366179], [-0.012277, 5.553953, 16.671057], [2.823791, 2.785896, 8.366179], [2.863556, 2.781566, 16.727771], [0.041191, 5.629319, 4.058361], [0.018436, 5.584594, 12.549269], [0.083359, 5.538598, 20.850113], [2.778695, 2.8093, 4.082652], [2.829936, 2.773094, 12.549269], [2.80673, 2.716478, 20.892694], [2.960399, 5.457437, 1.836736], [2.901132, 5.403853, 10.363034], [2.803132, 5.362533, 18.830346], [5.39246, 2.62658, 1.85805], [5.587403, 2.561823, 10.330777], [5.593635, 2.380252, 18.578656], [2.76153, 0.153276, 6.356747], [2.758741, 0.142336, 14.735503], [0.040173, 2.999812, 6.381383], [0.07247, 2.984365, 14.76776], [-0.1368, 2.937389, 22.930689], [1.375688, 1.447798, 24.814815], [1.359798, 1.46812, 32.736597], [1.337326, 1.484963, 40.705802], [4.101412, 1.230416, 25.281337], [4.105209, 1.264067, 33.148079], [4.078262, 1.251393, 41.107227], [4.121934, 1.226461, 0.350733], [1.611122, 4.22275, 24.829062], [1.563129, 4.218111, 32.734544], [1.569482, 4.231525, 40.704866], [4.304726, 3.993465, 25.326824], [4.308541, 4.014058, 33.146027], [4.312252, 3.998174, 41.107071], [4.451845, 4.097988, 0.342456], [0.331655, 5.570338, 27.062819], [0.299281, -0.044766, 34.973767], [0.277132, -0.038219, 42.967105], [2.530821, 2.728207, 26.977623], [2.553104, 2.766734, 34.882585], [2.555702, 2.767892, 42.869478], [1.314285, 1.376333, 29.218286], [1.289257, 1.406611, 37.121807], [1.27716, 1.416228, 45.131023], [4.191462, 1.205599, 28.78477], [4.166845, 1.202558, 36.710325], [4.153466, 1.204162, 44.739537], [1.486188, 4.249585, 29.204478], [1.492588, 4.27962, 37.119755], [1.482891, 4.283729, 45.126599], [4.361214, 4.075707, 28.774052], [4.370177, 4.075567, 36.708273], [4.357645, 4.083632, 44.739363], [5.30037, 5.327431, 23.028449], [5.358956, 5.514256, 30.920123], [5.360152, 5.526944, 38.856313], [5.376269, 5.524623, 46.93769], [3.124908, 2.712861, 31.015493], [3.106329, 2.715444, 38.947494], [3.127718, 2.707961, 46.953004], [0.017011, 5.535492, 25.043004], [0.022669, 5.552589, 32.941312], [0.014595, 5.553411, 40.921206], [2.830706, 2.728377, 25.072967], [2.834169, 2.741089, 32.941312], [2.826836, 2.741941, 40.901328], [2.591394, 2.802082, -0.015815], [0.029589, 5.538067, 28.993154], [0.018217, 5.552589, 36.91504], [0.008078, 5.563193, 44.987729], [2.837083, 2.725996, 28.999328], [2.829717, 2.741089, 36.91504], [2.815238, 2.747404, 44.905523], [2.85681, 5.469361, 27.032242], [2.848097, 5.485312, 34.927538], [2.839032, 5.488607, 42.911248], [0.003305, 2.645476, 27.019657], [0.004289, 2.673812, 34.928814], [5.615242, 2.673813, 42.915961], [2.751806, 0.071146, 23.101294], [2.821562, -0.014194, 30.973397], [2.811336, -0.003134, 38.902542], [2.837932, 0.010277, 46.863472], [0.039236, 2.800237, 30.97113], [0.032145, 2.808366, 38.901265], [-0.024159, 2.83933, 46.871147]]}}, "run_times": ["r²SCAN relaxation of a strained layer in the DFT code, 4 runs (20 atoms): 23 to 258 s each on 16 vCPUs (AMD EPYC, Intel Xeon).", "r²SCAN bands and permittivity of a strained layer in the DFT code, 2 runs (20 atoms): 178 to 303 s each on 16 vCPUs (Intel Xeon).", "r²SCAN, HSE06, dielectric-dependent hybrid and spin–orbit levels of a strained layer in the DFT code, 2 runs (20 atoms): 140 to 304 s each on 16 vCPUs (AMD EPYC, Intel Xeon).", "r²SCAN relaxation of the superlattice (120 atoms): 379 s on 16 vCPUs (AMD EPYC)."]}